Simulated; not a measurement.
{"formula": "Ca4Ta6O19", "space_group": "I23", "property": "effective masses", "method": {"name": "r²SCAN without spin–orbit coupling or phonons, as the bare bands' conductivity masses, averaged over each edge's carriers at 300 K", "program": "The DFT code and BoltzTraP2 26.3.1", "known_error": "We have no test on bands as narrow as its holes', whose masses depend strongly on the functional, and whose real carriers often hop as small polarons, while in our tests the electrons' masses of 12 semiconductors were 8% off HSE06's."}, "notes": ["The distance to the next band is the least at one k-point, among the states within 0.1 eV of the edge.", "The remaining notes are on the crystal's structure and ground state.", "In a wide-gap oxide of Ti, V, Nb, Ta, Mo or W, the gap in r²SCAN is typically 0 to 15% below the measured edge of absorption, by our tests."], "values": {"electron_mass_mₑ": 0.69, "electron_density_of_states_mass_mₑ": 0.67, "effective_density_of_conduction_states_at_300_K_per_cm3": 1.4e+19, "conduction_bottom_at": "Γ", "distance_to_the_next_conduction_band_eV": 0.96, "hole_mass_mₑ": 3.2, "hole_density_of_states_mass_mₑ": 2.8, "effective_density_of_valence_states_at_300_K_per_cm3": 1.2e+20, "valence_top_at": "Γ", "distance_to_the_next_valence_band_eV": 0.02}, "structure": {"cell": {"a": 9.258}, "sites": [["Ca", "8c", 0.1408, 0.1408, 0.1408], ["Ta", "12e", 0.167, 0.5, 0], ["O", "2a", 0, 0, 0], ["O", "12d", 0.3621, 0, 0], ["O", "24f", 0.0239, 0.2866, 0.3278]], "relaxed_in": "r²SCAN", "starting_structure": "a calculated one from the Alexandria database"}, "ground_state": {"method": "r²SCAN", "program": "dft", "energy_above_hull_meV_per_atom": 117, "magnetic_order": "none"}, "run_times": {"this_property": ["r²SCAN single point with band energies (29 atoms, 3×3×3 k-mesh, bands at 11 k-points): 23 s on 4 vCPUs (AMD EPYC).", "r²SCAN single point with band energies, 4 runs (29 atoms, 3×3×3 k-mesh): from 26 s (bands at 67 k-points) to 77 s (bands at 320 k-points) on 16 vCPUs (AMD EPYC), summing to 3.4 min.", "BoltzTraP2, band interpolation and Boltzmann transport (29 atoms, 8 bands, 126 irreducible k-points): 5 s on 4 vCPUs (Intel Xeon).", "Together these used 55 vCPU-minutes."]}}